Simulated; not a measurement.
{"formula": "RbPb2Br5", "space_group": "I4/mcm", "property": "relaxed structure and ground state", "method": {"name": "rev-vdW-DF2", "program": "VASP 6.6.1", "in_general": "The crystal is relaxed with density functional theory in VASP, a plane-wave PAW code, using rev-vdW-DF2, a nonlocal van der Waals functional, with spin. DFT starts from a learned potential's guess (PET-MAD or PET-OMat) where that lies near the starting structure, and from the starting structure too where the guess goes far. A few collinear magnetic orders are tried wherever a moment survives, and the relaxation keeps the starting symmetry unless such an order lowers it. All this is at 0 K, for perfectly ordered crystals, without zero-point energy, spin–orbit coupling or a Hubbard U. VASP gives the energies, forces and stresses, and our own optimiser moves the atoms and the cell, with the stress corrected for the finite cutoff.", "caveats": ["Spin–orbit coupling, which is left out, may narrow this gap. In our tests on 186 insulators with lead, pooled over methods from PBE and r²SCAN to hybrids and G₀W₀, it took 0.3 eV off the gap in the median, and up to 1.4."]}, "values": {"volume_Å3_per_atom": 32.04, "density_g_per_cm3": 5.83, "formation_energy_eV_per_atom": -1.179, "band_gap_eV": 2.92, "least_direct_gap_eV": 3.05, "magnetic_order": "none"}, "structure": {"cell": {"a": 8.441, "c": 14.389}, "sites": [["Rb", "4a", 0, 0, 0.25], ["Pb", "8h", 0.1628, 0.6628, 0], ["Br", "4c", 0, 0, 0], ["Br", "16l", 0.1534, 0.6534, 0.3625]], "relaxed_in": "rev-vdW-DF2", "starting_structure": "a measured one from the Crystallography Open Database", "before_relaxation": {"space_group": "I4/mcm", "cell": {"a": 8.41, "c": 14.5}, "sites": [["Rb", "4a", 0, 0, 0.25], ["Pb", "8h", 0.158, 0.658, 0], ["Br", "4c", 0, 0, 0], ["Br", "16l", 0.163, 0.663, 0.365]]}}, "measured": ["Measured at an unlisted temperature: a = 8.410 Å and c = 14.500 Å (Journal of the Chemical Society, page 119, 1937; COD 1010211). Cells that old were often given in kX units, and so may be 0.2% too short. The relaxed volume is the same. In the measured cell, the relaxed fractional coordinates put every atom within 0.12 Å of its measured place."], "notes_on_the_results": {"notes": ["Relaxed RbPb₂Br₅: space group I4/mcm, 16 atoms in the primitive cell, 32.04 Å³ per atom, 5.83 g/cm³", "Neighbours: Rb has 10 Br (8 at 3.59 and 2 at 3.60 Å). Pb has 8 Br (2 at 2.95, 2 at 3.16 and 4 at 3.32 Å). Br1 has 4 Pb at 3.16 Å and 2 Rb at 3.60 Å. Br2 has 3 Pb (1 at 2.95 and 2 at 3.32 Å) and 2 Rb at 3.59 Å. The shortest Pb–Pb distance is 3.89 Å.", "Formation energy: −1.179 eV per atom, from bcc Rb (space group Im-3m), fcc Pb (space group Fm-3m) and solid Br₂ (space group Cmce).", "Magnetism: no moments survive from a start with parallel spins.", "Band gap (rev-vdW-DF2): 2.92 eV, indirect, from a point near k = (0.56, 0, 0.03) to the zone-boundary point k = (0, 0, 1). The least direct gap is 3.05 eV, at the zone-boundary point k = (0, 0, 1). Spin–orbit coupling, which is left out, may narrow this gap. In our tests on 186 insulators with lead, pooled over methods from PBE and r²SCAN to hybrids and G₀W₀, it took 0.3 eV off the gap in the median, and up to 1.4. Here k is in the reciprocal axes of the conventional cell."]}, "run_times": {"this_calculation": ["VASP, rev-vdW-DF2 single point, 2 runs (16 atoms): 90 s (16 k-points, spin-polarised, light settings) and 96 s (75 k-points) on 32 vCPUs.", "The learned potential PET-OMat, finite-difference Hessian to precondition DFT's relaxation (16 atoms): 8 s on 4 vCPUs (Intel Xeon).", "VASP, rev-vdW-DF2 relaxation (16 atoms, 16 k-points, 5 steps): 4.0 min on 32 vCPUs (Intel Xeon).", "VASP, rev-vdW-DF2 single point with band energies (16 atoms, 16 k-points, bands at 91 k-points): 6.0 min on 32 vCPUs (Intel Xeon).", "Together these used 6.9 vCPU-hours."]}}